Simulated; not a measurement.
{"subject": "Diffusion of one Ru adatom on Si(111), with one H on each top Si atom", "series": ["Adatoms on Si(111), with one H on each top Si atom, in which the adatom changes"], "substrate": "The cell has H₁₈Si₅₄ and one adatom, in 11.53 × 11.53 Å at 120°, and is 25.5 Å high. The slab was cut from the bulk crystal, with 3 bilayers and an H-capped back. The lowest bilayer and its H are held. Its lattice constants are r²SCAN+rVV10's. The clean slab was relaxed in each semilocal method, also from one random shake, which found nothing lower by over 0.02 eV.", "method": {"r²SCAN+rVV10": "Plane-wave PAW in the DFT code, with a cutoff of 510 eV (the middle of a smooth one), 2 × 2 k-points centred on Γ, Gaussian smearing of 0.01 eV extrapolated to zero, and a dipole correction. Spin is collinear, with a free moment. Each site and saddle is converged to 0.03 eV/Å on DFT's own forces, and each saddle's DFT curvature along its path is negative or nearly zero, unless a doubt says otherwise. Forces had an SCF tolerance of 1e-6 eV an atom, which is looser than the default. Each energy had the default, and the program's search for lower electronic states.", "rev-vdW-DF2": "Converged in the same way in the same cell, with a cutoff of 510 eV. r²SCAN+rVV10's points didn't give its barriers, so it had a search of its own, from those paths.", "PBEsol": "Converged in the same way in the same cell, with a cutoff of 510 eV. r²SCAN+rVV10's points didn't give its barriers, so it had a search of its own, from those paths.", "HSE06+D3(BJ)": "Single points on r²SCAN+rVV10's structures, at 510 eV, with the search for lower electronic states. D3 has its published weights, under which its coefficients can jump along a path, so the barriers are HSE06's without it. Only each route's highest saddle was repeated.", "search": "The learned potential PET-MAD-S v1.6.0 and then PET-OMat-S v1.0.0, corrected to this case's 405 r²SCAN+rVV10 points, proposed the structures. From 8 unlike places it found 19 sites and traced 232 paths between sites. Exchange with the surface's atoms isn't covered. Every energy here is DFT's, but which sites a saddle joins, and the stability of each point in other directions, rest on that corrected potential. Two uncorrected potentials also relaxed starts on and between the surface's caps. DFT tried 3 proposals of theirs, which gave no site under the lowest until then. Routes that stop at a minimum beneath the surface weren't sought.", "left_out": "The energies have no zero-point or thermal part, and no spin–orbit coupling. The cell is neutral, and the surface has no defects but those named."}, "known_errors": ["Against 87 measured barriers on flat faces, mostly of metals, r²SCAN+rVV10's median error is 26% (0.08 eV), more often too high than too low, which misses our mark of 20%. Between cases that share an adatom or a substrate and differ by over 0.1 eV, it has the right order in 169 of 186 pairs, with a mean error of 47% of the mean difference. The measurements have errors too, and those of different laboratories sometimes differ severalfold. Only 9 of them aren't on metals (Ge(001), Si(001), TiO2(110), graphene), and there the median error is 31% (0.09 eV), or 26% in PBEsol.", "Against 26 measured adsorption energies of metal atoms, nearly all on metals, r²SCAN+rVV10's median error is 26% (0.53 eV; always guessing the measured median gives 15%), and it binds too strongly in 21. That misses our mark of 10%.", "A harder search from other starts, begun on another potential, was made for 19 random cases of this sort (4 slower ones, on the less symmetric faces above all, had not ended, and may do worse). It changed 1 of 18 barriers by over 0.03 eV (+0.12 eV), and 3 more had a value in only one of the searches. Rearranged structures are only met by chance, and it met one over 0.1 eV below the usual search's lowest in 4 of those cases. In one its lowest site was 0.1 eV (3%) lower.", "Thicker or wider slabs of this sort weren't tried with an adatom."], "meanings": "An adsorption energy is from the clean slab and the free atom, and is negative where the atom binds. A barrier for hopping is the highest saddle on the lowest route that was found from the adatom's lowest site to a copy of it, less that site's energy. A structure counts as rearranged, and not as a site, if an atom of the slab has left its place, or if the adatom lies over 2 Å below where it would touch the slab from above (by covalent radii). Hydrogen isn't counted in that height, and at a site the hydrogens may have turned, and one may have left its atom, by up to 4.2 Å.", "doubts": ["Some of these results are doubtful; see the notes after them."], "energies_eV": {"adsorption energy": {"r²SCAN+rVV10": -4.116, "rev-vdW-DF2": -4.621, "PBEsol": -5.673, "HSE06+D3(BJ)": -3.427}, "adsorption energy in the rearranged structure": {"r²SCAN+rVV10": -4.866}}, "not_found": ["PBEsol has no barrier for hopping in the easiest direction, as it didn't converge on a saddle at the top of the path.", "The barrier for hopping in the easiest direction isn't given in r²SCAN+rVV10 and HSE06, as r²SCAN+rVV10's lowest route climbs out of the top bilayer, in which the atom lies. That route's top lies 0.71 and 0.37 eV above the site.", "The barrier for hopping in the easiest direction isn't given in rev-vdW-DF2, as rev-vdW-DF2's lowest route climbs out of the top bilayer, in which the atom lies. That route's top lies 0.96 eV above the site."], "agreement_between_methods": ["The adsorption energy spans 2.246 eV among these 4 methods, or 50% of their mean size.", "They agree on the sign of each energy that more than one of them gives."], "sites_and_saddles_in_r²SCAN+rVV10": {"lowest site": {"nearest_neighbours_A": "2 Si at 2.34, 2 Si at 2.37, 1 Si at 2.38, 1 Si at 2.43", "height_over_the_clean_slab's_outermost_atom_A": -1.31, "most_displaced_atom_of_the_slab": "H, by 0.60 Å", "adatom's_Bader_charge_e": -0.88, "adatom's_Hirshfeld_moment_muB": 0.14, "cell's_moment_muB": 0.5, "atoms_around_the_adatom_A": "Ru 0.00 0.00 0.00; Si -2.06 1.11 0.05; Si -0.09 -2.34 0.05; Si 1.91 -1.06 -0.90; Si 2.05 1.20 0.06; Si 0.04 2.20 -0.90; Si -1.94 -1.12 -0.93; H -2.43 1.27 1.50; H -0.15 -2.75 1.50; H 2.40 1.42 1.50; Si 1.92 -1.10 -3.26; Si 0.00 2.22 -3.26; Si -1.93 -1.11 -3.28; Si 0.00 0.00 -4.07"}, "saddle of the hop, whose barrier isn't given": {"nearest_neighbours_A": "1 H at 1.83, 2 H at 1.84, 1 Si at 2.35, 1 Si at 2.37, 2 Si at 2.61", "height_over_the_clean_slab's_outermost_atom_A": -0.2, "most_displaced_atom_of_the_slab": "H, by 0.56 Å", "adatom's_Hirshfeld_moment_muB": 1.44, "cell's_moment_muB": 2.0, "highest_filled_and_lowest_empty_level_at_the_sampled_k_points_from_the_vacuum_eV": {"r²SCAN+rVV10": [-4.74, -3.95], "HSE06+D3(BJ)": [-4.96, -3.62]}, "adatom's_rough_share_of_the_motion_along_the_path": 0.48, "atoms_around_the_adatom_A": "Ru 0.00 0.00 0.00; H -1.56 -0.90 0.34; H 1.73 -0.58 0.19; H 0.37 1.79 0.19; Si -1.68 -0.97 -1.33; Si 0.26 0.15 -2.35; Si 0.19 2.22 -1.36; Si 2.02 -0.94 -1.36; Si -3.65 0.10 -2.04; Si -1.74 -3.21 -2.04"}, "other site 1": {"energy_over_the_lowest_site_eV": 0.001, "nearest_neighbours_A": "1 H at 1.60, 1 H at 1.93, 1 Si at 2.29, 2 Si at 2.36, 1 Si at 2.43, 1 Si at 2.60, 1 Si at 2.70", "height_over_the_clean_slab's_outermost_atom_A": -1.06, "most_displaced_atom_of_the_slab": "H, by 2.40 Å, with its neighbours 1 Ru at 1.60 Å", "adatom's_Hirshfeld_moment_muB": 0.0, "highest_filled_and_lowest_empty_level_at_the_sampled_k_points_from_the_vacuum_eV": {"r²SCAN+rVV10": [-4.82, -4.15]}, "atoms_around_the_adatom_A": "Ru 0.00 0.00 0.00; H -0.39 -0.67 1.40; H 1.38 0.97 0.94; Si 0.37 -2.26 -0.01; Si -1.92 1.25 -0.52; Si 1.95 1.21 -0.56; Si -1.89 -0.92 -1.23; Si 2.03 -1.06 -1.24; Si 0.00 2.35 -1.34; H 0.90 -2.88 1.25; Si -1.85 -1.05 -3.55"}, "other site 2": {"energy_over_the_lowest_site_eV": 0.014, "nearest_neighbours_A": "1 Si at 2.27, 3 Si at 2.36, 2 Si at 2.47", "height_over_the_clean_slab's_outermost_atom_A": -1.31, "most_displaced_atom_of_the_slab": "H, by 0.73 Å", "adatom's_Bader_charge_e": -0.94, "adatom's_Hirshfeld_moment_muB": 0.0, "highest_filled_and_lowest_empty_level_at_the_sampled_k_points_from_the_vacuum_eV": {"r²SCAN+rVV10": [-4.61, -4.39]}, "atoms_around_the_adatom_A": "Ru 0.00 0.00 0.00; Si 1.80 -1.04 -0.90; Si -0.25 -2.34 0.10; Si 1.91 1.39 0.10; Si -2.05 1.18 -0.02; Si -0.02 2.29 -0.93; Si -2.00 -1.12 -0.93; H -2.34 1.35 1.44; H -0.43 -2.78 1.52; H 2.20 1.76 1.52; Si 1.84 -1.06 -3.27; Si -0.07 2.27 -3.28; Si -2.00 -1.07 -3.28; Si -0.08 0.04 -4.07"}, "other site 3": {"energy_over_the_lowest_site_eV": 0.074, "nearest_neighbours_A": "1 H at 1.59, 1 Si at 2.27, 1 Si at 2.33, 2 Si at 2.36, 2 Si at 2.58", "height_over_the_clean_slab's_outermost_atom_A": -1.21, "most_displaced_atom_of_the_slab": "H, by 2.98 Å, with its neighbours 1 Ru at 1.59 Å", "adatom's_Bader_charge_e": -0.83, "adatom's_Hirshfeld_moment_muB": 0.0, "highest_filled_and_lowest_empty_level_at_the_sampled_k_points_from_the_vacuum_eV": {"r²SCAN+rVV10": [-4.92, -4.55]}, "atoms_around_the_adatom_A": "Ru 0.00 0.00 0.00; H -0.55 -0.32 1.46; Si -1.75 -1.01 -1.04; Si 2.02 1.16 -0.09; Si -1.78 1.54 0.09; Si 0.45 -2.31 0.09; Si 0.11 2.34 -1.08; Si 2.08 -1.08 -1.08; H -2.07 2.17 1.42; H 0.85 -2.87 1.42; Si -1.82 -1.05 -3.40; Si 0.07 2.29 -3.41; Si 2.02 -1.08 -3.41; Si 0.11 0.06 -4.18"}, "rearranged structure": {"energy_over_the_lowest_site_eV": -0.75, "place": "beneath the surface", "nearest_neighbours_A": "3 Si at 2.42, 1 Si at 2.46, 3 Si at 2.71, 2 Si at 2.73, 1 Si at 2.74", "height_over_the_clean_slab's_outermost_atom_A": -3.85, "most_displaced_atom_of_the_slab": "Si, by 0.11 Å", "adatom's_Hirshfeld_moment_muB": 1.0, "cell's_moment_muB": 2.0, "highest_filled_and_lowest_empty_level_at_the_sampled_k_points_from_the_vacuum_eV": {"r²SCAN+rVV10": [-4.61, -4.13]}, "atoms_around_the_adatom_A": "Ru 0.00 0.00 0.00; Si -1.98 1.14 -0.78; Si 0.00 -2.29 -0.79; Si 1.98 1.15 -0.79; Si 0.00 0.00 2.46; Si 1.93 -1.11 -1.55; Si 0.00 2.23 -1.55; Si -1.93 -1.11 -1.55; Si 1.92 1.11 1.60; Si 0.00 -2.21 1.61; Si -1.92 1.11 1.61; H 0.00 0.00 3.96"}}, "in_the_other_searches": {"rev-vdW-DF2": {"lowest site": {"nearest_neighbours_A": "1 Si at 2.31, 1 Si at 2.35, 2 Si at 2.37, 2 Si at 2.45", "size_of_the_adatom's_moment_muB": 0.0}, "saddle of the easiest hop": {"nearest_neighbours_A": "1 H at 1.82, 2 H at 1.84, 1 Si at 2.35, 1 Si at 2.38, 2 Si at 2.60", "size_of_the_adatom's_moment_muB": 1.27}}, "PBEsol": {"lowest site": {"nearest_neighbours_A": "1 H at 1.60, 1 H at 1.82, 1 Si at 2.30, 1 Si at 2.33, 1 Si at 2.36, 1 Si at 2.45, 1 Si at 2.59, 1 Si at 2.68", "size_of_the_adatom's_moment_muB": 0.0}}}, "clean_surface": {"band_edges_on_a_Γ_centred_3x3_mesh_from_the_vacuum_eV": {"r²SCAN+rVV10": [-4.92, -3.63], "HSE06+D3(BJ)": [-5.15, -3.44]}, "the_same_at_the_k_points_of_the_adatom's_runs,_which_can_miss_the_edges": {"r²SCAN+rVV10": [-4.92, -3.63], "HSE06+D3(BJ)": [-5.15, -3.44]}}, "free_atom": {"moment_muB": {"r²SCAN+rVV10": 4.0, "rev-vdW-DF2": 4.0, "PBEsol": 4.0, "HSE06+D3(BJ)": 4.0}}, "notes_on_the_results": {"doubts": ["The search's lowest site opens no bond of the surface's caps. A separate start, with the atom inside one of the surface's bonds to H, gives no value, as it stuck in a high minimum in r²SCAN+rVV10, from which rev-vdW-DF2 relaxed on to a lower structure or spin.", "The search in r²SCAN+rVV10 and rev-vdW-DF2 ended with a site or path that DFT hadn't converged and that might change a barrier.", "The search in r²SCAN+rVV10 and rev-vdW-DF2 stopped at its limit of paths or time, with rival routes untraced, so a barrier may be too high.", "In r²SCAN+rVV10 and rev-vdW-DF2 the routes are those of an earlier round of the search. The last round's corrected potential lost one of them, or put its site or top at a point that DFT hadn't converged, within 0.1 eV.", "The search met a structure in which the atom has gone beneath the surface, or displaced or reacted with its atoms, and which is 0.75 eV lower in r²SCAN+rVV10, 0.52 eV lower in rev-vdW-DF2 and 0.60 eV lower in PBEsol. So any barriers are those of a metastable adatom, and the barrier to that structure, which wasn't calculated, may be lower.", "In r²SCAN+rVV10, rev-vdW-DF2 and PBEsol a path between sites that is lower than the hop leads down into a rearranged structure, on the corrected potential. It wasn't counted as a hop, so the atom may well sink or react before it hops, and no rates are given.", "At the lowest site the atom lies within the top layers, with six or more of their atoms around it, so it is no ordinary adatom.", "In r²SCAN+rVV10 the lowest site has partly filled or nearly touching levels, so the energy and moment there may depend on the cell and the k-mesh, and no polaron was sought.", "For the saddle of the hop, the program warned in HSE06+D3(BJ) that D3's coefficients switch near this geometry, which affects the adsorption energy.", "In HSE06+D3(BJ) the lowest site has partly filled or nearly touching levels, so the energy and moment there may depend on the cell and the k-mesh, and no polaron was sought.", "In r²SCAN+rVV10, rev-vdW-DF2 and HSE06+D3(BJ) the spin differs between a site and its saddle. The barrier assumes that it changes freely, and a crossing of the two states elsewhere on the path could lie higher."]}, "run_times": ["r²SCAN+rVV10 relaxation of a clean slab (72 atoms): 49 s on 16 vCPUs (AMD EPYC).", "search for sites and paths on the learned potential PET-MAD-S v1.6.0 (73 atoms): 2,377 s on 8 vCPUs (AMD EPYC).", "r²SCAN+rVV10 single points that steer the search in the DFT code, 84 runs (73 atoms): 35 to 613 s each on 16 vCPUs (AMD EPYC, AMD EPYC 9755, Intel Xeon, Intel Xeon 6975P-C, Intel Xeon Platinum 8488C).", "search for sites and paths on the learned potential PET-OMat-S v1.0.0, corrected to the DFT points so far, 10 runs (73 atoms): 275 to 8,133 s each on 8 vCPUs (AMD EPYC, Intel Xeon).", "r²SCAN+rVV10 points that settle a minimum, and its search for lower states, in the DFT code, 8 runs (73 atoms): 139 to 406 s each on 16 vCPUs (AMD EPYC).", "r²SCAN+rVV10 points that settle a saddle, and its search for lower states, in the DFT code, 34 runs (73 atoms): 97 to 1,466 s each on 16 vCPUs (AMD EPYC, AMD EPYC 9755, AMD EPYC 9R45, Intel Xeon, Intel Xeon 6975P-C).", "search for sites and paths on the learned potential PET-OMat-S v1.0.0, corrected to the DFT points so far, 32 runs (73 atoms): 3,156 to 15,809 s each on 16 vCPUs (AMD EPYC, Intel Xeon).", "search for sites between the caps, on the learned potential PET-MAD-S v1.6.0 (73 atoms): 53 s on 16 vCPUs (AMD EPYC).", "search for sites between the caps, on the learned potential PET-OMat-S v1.0.0 (73 atoms): 58 s on 16 vCPUs (AMD EPYC).", "r²SCAN+rVV10 single point of a clean slab, with the search for lower states, in the DFT code (72 atoms): 60 s on 16 vCPUs (AMD EPYC).", "r²SCAN+rVV10 states of a free atom in the DFT code (1 atoms): 43 s on 8 vCPUs (AMD EPYC).", "r²SCAN+rVV10 single point of a clean slab, for its band edges, in the DFT code (72 atoms): 6 s on one H200.", "r²SCAN+rVV10 points that settle a minimum, and its search for lower states, in the DFT code, 2 runs (73 atoms): 89 to 133 s each on one H100.", "rev-vdW-DF2 relaxation of a clean slab, 2 runs (72 atoms): 23 to 64 s each on 16 vCPUs (AMD EPYC).", "rev-vdW-DF2 points that settle a minimum, and its search for lower states, in the DFT code, 2 runs (73 atoms): 29 to 38 s each on one H100.", "PBEsol relaxation of a clean slab, 2 runs (72 atoms): 12 to 44 s each on 16 vCPUs (AMD EPYC).", "PBEsol points that settle a minimum, and its search for lower states, in the DFT code, 3 runs (73 atoms): 34 to 37 s each on one H100.", "rev-vdW-DF2 single point of a clean slab, with the search for lower states, in the DFT code (72 atoms): 39 s on 16 vCPUs (AMD EPYC).", "rev-vdW-DF2 states of a free atom in the DFT code (1 atoms): 30 s on 8 vCPUs (AMD EPYC).", "rev-vdW-DF2 points that settle a minimum, and its search for lower states, in the DFT code, 5 runs (73 atoms): 126 to 568 s each on 16 vCPUs (AMD EPYC, AMD EPYC 9755, Intel Xeon).", "rev-vdW-DF2 points that settle a saddle, and its search for lower states, in the DFT code, 12 runs (73 atoms): 146 to 571 s each on 16 vCPUs (AMD EPYC, AMD EPYC 9755, Intel Xeon, Intel Xeon 6975P-C).", "rev-vdW-DF2 single points that steer the search in the DFT code, 61 runs (73 atoms): 44 to 532 s each on 16 vCPUs (AMD EPYC, AMD EPYC 9755, Intel Xeon, Intel Xeon 6975P-C, Intel Xeon Platinum 8259CL, Intel Xeon Platinum 8488C).", "rev-vdW-DF2 single points that steer the search in the DFT code, 10 runs (73 atoms): 14 to 19 s each on one H100.", "rev-vdW-DF2 points that settle a saddle, and its search for lower states, in the DFT code, 4 runs (73 atoms): 32 to 138 s each on one H100.", "PBEsol single point of a clean slab, with the search for lower states, in the DFT code (72 atoms): 54 s on 16 vCPUs (AMD EPYC).", "PBEsol states of a free atom in the DFT code (1 atoms): 14 s on 8 vCPUs (AMD EPYC).", "PBEsol points that settle a minimum, and its search for lower states, in the DFT code, 5 runs (73 atoms): 104 to 371 s each on 16 vCPUs (AMD EPYC, Intel Xeon).", "PBEsol points that settle a saddle, and its search for lower states, in the DFT code, 14 runs (73 atoms): 106 to 741 s each on 16 vCPUs (AMD EPYC, AMD EPYC 9755, Intel Xeon, Intel Xeon 6975P-C).", "PBEsol single points that steer the search in the DFT code, 56 runs (73 atoms): 40 to 128 s each on 16 vCPUs (AMD EPYC, AMD EPYC 9755, Intel Xeon, Intel Xeon 6975P-C, Intel Xeon Platinum 8488C).", "PBEsol single points that steer the search in the DFT code, 28 runs (73 atoms): 10 to 21 s each on one H100.", "PBEsol points that settle a saddle, and its search for lower states, in the DFT code, 7 runs (73 atoms): 37 to 57 s each on one H100.", "HSE06+D3(BJ) single point of a clean slab, with the search for lower states, in the DFT code (72 atoms): 23 s on one H100.", "HSE06+D3(BJ) states of a free atom in the DFT code (1 atoms): 48 s on 8 vCPUs (AMD EPYC).", "HSE06+D3(BJ) single point of a clean slab, for its band edges, in the DFT code (72 atoms): 10 s on one H100.", "HSE06+D3(BJ) single points, with the search for lower states, in the DFT code (73 atoms): 55 s on one H100."]}